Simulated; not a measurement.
{"formula": "B4C", "space_group": "R-3m", "property": "sound speeds, the Debye temperature, and rough estimates of the thermal conductivity", "method": {"name": "Christoffel's equation for sound, starting from the crystal as relaxed in r²SCAN", "program": "dft", "run_in": "r²SCAN", "by_quantity": ["Debye temperature, longitudinal speed of sound, transverse speed of sound: r²SCAN, from the elastic constants"], "in_general": "The elastic constants, from strained cells in the ground state's own method, give the speeds and the Debye temperature. Cahill's model gives the conductivity of a glass, and Slack's formula a rough one for the crystal, with no scattering calculated and the anharmonicity guessed from Poisson's ratio. In our test on 51 measured crystals, with r²SCAN's elastic constants, Slack's was typically off by a factor of 2.6, either way. The ground state's own program gives the stresses. Our own scripts fit the elastic constants to them, and apply the published formulas.", "caveats": ["This is the ideal B₁₂(CCC) structure that was first published. Real boron carbide has mostly B₁₁C icosahedra and C–B–C chains, and a model of that is calculated apart."]}, "values": {"longitudinal_sound_speed_of_a_polycrystal_in_km/s": 13.97, "shear_sound_speed_of_a_polycrystal_in_km/s": 8.71, "Debye_mean_of_the_sound_speeds_in_km/s": 9.56, "highest_sound_speed_in_any_direction_in_km/s": 14.83, "lowest_sound_speed_in_any_direction_in_km/s": 7.76, "acoustic_impedance_of_a_polycrystal_in_MRayl": 34.8, "Debye_temperature_from_the_elastic_constants_in_K": 1462, "least_lattice_thermal_conductivity_at_300_K_by_Cahill's_model_in_W/(m_K)": 1.86, "lattice_thermal_conductivity_at_300_K_by_Slack's_formula_in_W/(m_K)": 82.2}, "structure": {"cell": {"a": 5.632, "c": 12.076}, "sites": [["B", "18h", 0.1079, 0.8921, 0.3861], ["B", "18h", 0.166, 0.834, 0.1404], ["C", "3a", 0, 0, 0], ["C", "6c", 0, 0, 0.1098]], "relaxed_in": "r²SCAN", "starting_structure": "a calculated one from the Materials Project"}, "notes_on_the_results": {"notes": ["Sound, from the elastic constants by the DFT code's r²SCAN: in a polycrystal 13.97 km/s lengthwise and 8.71 in shear, from a bulk modulus of 234 GPa, a shear modulus of 189 GPa and a density of 2.49 g/cm³. Its acoustic impedance is 34.8 MRayl.", "The three waves' speeds in km/s are 14.50, 9.20 and 7.76 along a; 14.83, 7.90 and 7.90 along c. Over all directions they range from 7.76 to 14.83.", "Debye temperature: 1462 K, from a mean speed of 9.56 km/s, which is over the single crystal's directions and weights the slowest waves most.", "Cahill's model gives 1.86 W/(m K) at 300 K for the conductivity that its lattice would have as a glass, which is roughly the least that it could have.", "Slack's formula gives 82 W/(m K) at 300 K, for 15 atoms in the primitive cell and a Grüneisen parameter of 1.22, which is only guessed from Poisson's ratio, 0.18. No scattering of phonons was calculated."]}, "run_times": {"this_calculation": ["r²SCAN relaxation in a fixed cell for the elastic constants, 4 runs (15 atoms, 175 k-points, 5 steps): 7 to 9 s each on 16 vCPUs (Intel Xeon), summing to 33 s.", "r²SCAN relaxation in a fixed cell for the elastic constants (15 atoms, 175 k-points, 2 steps): 11 s on 4 vCPUs (Intel Xeon).", "Together these used 9.5 vCPU-minutes."]}}